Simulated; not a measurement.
{"formula": "Ba2YbPuO6", "space_group": "C2/m", "property": "band gap", "method": {"name": "HSE06, without phonons or spin–orbit coupling", "program": "dft", "known_error": "We have no test on such magnets, and in our tests on four magnetic dioxides of actinides HSE06 missed the measured gap by 0.3 eV on average."}, "notes": ["HSE06 with spin–orbit coupling isn't set up here for magnets.", "Spin–orbit coupling, which is left out, splits a partly filled f shell, and may change this gap markedly.", "The remaining notes are on the crystal's structure and ground state.", "r²SCAN binds trivalent Yb too weakly, by about 0.6 eV for each Yb atom beyond its usual error, and divalent YbCl₂ by 0.4, in our tests against measurement. It also puts Yb's filled 4f levels too high, which narrows the gap of a compound of divalent Yb or closes it.", "A partly filled 5f shell has several states in r²SCAN, and a calculation can end in one that is up to 0.1 eV per atom above the lowest, with another gap and another ranking of the magnetic orders. An order of the 5f electrons can distort a crystal far more here than it really does: in our tests it strained a cubic one by 3.5%.", "r²SCAN puts the filled 5f levels of plutonium too high and the empty ones too low, so the real gap may be much wider than r²SCAN's, as it was by 1.5 to 2 eV in our tests of three dioxides.", "r²SCAN can choose the wrong magnetic order, or give one to a crystal that really has none."], "caution": "Some of these results are doubtful; see the notes after them.", "structure": {"cell": {"a": 10.543, "b": 6.074, "c": 6.126, "beta": 125.48}, "sites": [["Ba", "4i", 0.2497, 0, 0.7456], ["Yb", "2a", 0, 0, 0], ["Pu", "2d", 0, 0.5, 0.5], ["O", "4i", 0.2556, 0, 0.1943], ["O", "8j", 0.0327, 0.253, 0.2875]], "relaxed_in": "r²SCAN", "starting_structure": "a guess, made by putting other elements into another crystal's structure, and relaxing or resizing it with learned potentials"}, "values": {"band_gap_eV": 2.95, "gap_type": null, "least_direct_gap_eV": null, "band_gap_with_spin_orbit_eV": null}, "ground_state": {"method": "r²SCAN", "program": "dft", "energy_above_hull_meV_per_atom": 0, "band_gap_eV": 0.29, "magnetic_order": "ferromagnetic", "kind_of_order_is_decided_in_this_method": false}, "notes_on_the_results": {"notes": ["Whether the gap is direct is left open, since the calculated cell, of 20 atoms, is nearly 2 copies of a smaller one, whose bands it folds together.", "The moments change markedly in HSE06: one on Yb is 0.99 μB and has turned over, against 0.92 μB in r²SCAN.", "The remaining notes are on the crystal's structure and ground state.", "The crystal's relaxation began in space group Fm-3m with 10 atoms in the primitive cell, and didn't keep that symmetry.", "The ground state's moments on plutonium are the spins alone, without the orbital moments that spin–orbit coupling brings. The real moments on plutonium, and their order, may be quite different, or they may vanish.", "The magnetic order is undecided, since the runs disagree on how the lowest states rank."]}, "run_times": {"this_property": ["HSE06 single point with band energies, with its SCF unconverged (20 atoms, 24 k-points, bands at 7 k-points, spin-polarised): 2.1 min on 16 vCPUs (Intel Xeon).", "HSE06 single point with band energies, 2 runs (20 atoms, 24 k-points, bands at 7 k-points, spin-polarised): 25 to 28 min each on 16 vCPUs.", "PBEsol+U single point, with its SCF unconverged (20 atoms, 15 k-points, spin-polarised): 93 s on 4 vCPUs (Intel Xeon).", "PBEsol+U single point, 4 runs (20 atoms, 15 k-points, spin-polarised): 2.0 to 10 min each on 4 vCPUs (Intel Xeon), summing to 18 min.", "PBEsol+U search for the lowest filling of the orbitals (20 atoms, 15 k-points, spin-polarised, light settings): 13 min on 4 vCPUs (Intel Xeon).", "Together these used 17 vCPU-hours."]}}